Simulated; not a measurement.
{"formula": "CuP", "space_group": "Cmcm", "property": "electric field gradients and quadrupole couplings", "method": {"name": "r²SCAN", "program": "dft", "known_error": "In our tests on 74 crystals, 83 quadrupole couplings of various elements lay typically 10% from the measured ones, and within 25% four times in five, though small ones can be far off."}, "notes": ["The gradients are for atoms at rest. Vzz is the tensor's principal value of largest size. A coupling is the size of eQVzz/h, for the isotope's tabulated quadrupole moment Q (Stone, IAEA, INDC(NDS)-0833, 2021)."], "caution": "Some of these results are doubtful; see the notes after them.", "structure": {"cell": {"a": 3.842, "b": 9.456, "c": 3.237}, "sites": [["Cu", "4c", 0, 0.2052, 0.25], ["P", "4c", 0, 0.5812, 0.25]], "relaxed_in": "r²SCAN", "starting_structure": "a calculated one from the Alexandria database"}, "values": {"sites": {"Cu": {"Vzz_1e21_V_per_m2": -3.75, "asymmetry": 0.93, "Vzz_axis": "along a", "isotope": "63Cu", "quadrupole_coupling_size_MHz": 19.9, "highest_NQR_line_MHz": 11.3}, "P": {"Vzz_1e21_V_per_m2": -8.35, "asymmetry": 0.09}}}, "ground_state": {"method": "r²SCAN", "program": "dft", "energy_above_hull_meV_per_atom": 116, "magnetic_order": "none"}, "notes_on_the_results": {"notes": ["By Löwdin's projections, Cu's d orbitals hold 9.72 electrons, and dxy + dx²−y² − (dxz + dyz)/2 − dz² is +0.06, with z along the axis of Vzz. These counts move charge from anions to cations, so they compare only between sites with like neighbours, and to about 0.03 electron. A positive imbalance makes Vzz more positive, but uneven p orbitals, which aren't counted, often outweigh it.", "At P, a coarser mesh of k-points may change the gradient by up to a quarter, or by 0.04 × 10²¹ V/m² where it is small.", "Where the asymmetry is near 1, Vzz's sign and axis say little."]}, "run_times": {"this_property": ["r²SCAN single point with electric field gradients, 2 runs (4 atoms): 6 s (6,480 k-points) and 18 s (17,238 k-points) on 16 vCPUs (AMD EPYC).", "r²SCAN single point (4 atoms, 3,672 k-points): 18 s on 4 vCPUs (AMD EPYC).", "Together these used 7.6 vCPU-minutes."]}}